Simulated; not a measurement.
{"formula": "TlCaBiO4", "space_group": "Imma", "property": "spin–orbit splittings at the band edges", "method": {"name": "r²SCAN with spin–orbit coupling", "program": "dft", "known_error": "In our tests on 11 semiconductors with no atom heavier than tellurium, r²SCAN's split-off energies were typically 5% under the measured ones (in Carrier and Wei, arXiv:cond-mat/0403409), while its gaps are usually too narrow, and its spin splittings have had only one test against measurement (Sakano et al., arXiv:1205.3005)."}, "notes": ["The bands, and so the gap, were made self-consistent with spin–orbit coupling, with no atom moved.", "The crystal has an inversion, which with time reversal keeps every level twofold, so no band's spins are split.", "Coordinates of k are in the reciprocal axes of the conventional cell.", "The remaining notes are on the crystal's structure and ground state.", "The gap in r²SCAN is typically 20 to 30% too narrow, by our tests."], "values": {"r²SCAN_gap_without_the_coupling_eV": 1.4, "r²SCAN_gap_with_the_coupling_eV": 1.39, "valence_top_at": "zone-boundary point k = (0, 0, 1)", "conduction_bottom_at": "Γ", "valence_spin_splitting_meV": 0, "valence_spin_splitting_coefficient_α_eV_Å": 0, "conduction_spin_splitting_meV": 0, "conduction_spin_splitting_coefficient_α_eV_Å": 0}, "structure": {"cell": {"a": 6.852, "b": 6.924, "c": 9.787}, "sites": [["Tl", "4c", 0.25, 0.25, 0.25], ["Ca", "4e", 0, 0.25, 0.6221], ["Bi", "4a", 0, 0, 0], ["O", "8h", 0, 0.0236, 0.2427], ["O", "8i", 0.2367, 0.25, 0.0155]], "relaxed_in": "r²SCAN", "starting_structure": "a calculated one from the Alexandria database"}, "ground_state": {"method": "r²SCAN", "program": "dft", "energy_above_hull_meV_per_atom": 103, "magnetic_order": "none"}, "notes_on_the_results": {"notes": ["Without the coupling, neither edge is a threefold level that lies clear of the other bands, so no split-off energy is given."]}, "run_times": {"this_property": ["r²SCAN+SOC single point with band energies (14 atoms, 48 k-points, with a search for the band edges over many further k-points): 13 s on 16 vCPUs (Intel Xeon)."]}}